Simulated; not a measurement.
{"formula": "Sr2AgBi2", "space_group": "C2/m", "property": "electric field gradients and quadrupole couplings", "method": {"name": "r²SCAN+rVV10", "program": "dft", "known_error": "In our tests on 74 crystals, 83 quadrupole couplings of various elements lay typically 10% from the measured ones, and within 25% four times in five, though small ones can be far off."}, "notes": ["The gradients are for atoms at rest. Vzz is the tensor's principal value of largest size. A coupling is the size of eQVzz/h, for the isotope's tabulated quadrupole moment Q (Stone, IAEA, INDC(NDS)-0833, 2021, and for Bi arXiv:2503.19488). A site's number counts its element's sites in the structure's order. The gradients are calculated with harder PAW data than usual, which can change the gradients at elements other than Bi by about a tenth.", "Spin–orbit coupling is left out, which can move the gradients at and beside Bi. In our tests it moved some heavy elements' by next to nothing, and Bi's in Bi₂Se₃ by over half."], "caution": "Some of these results are doubtful; see the notes after them.", "structure": {"cell": {"a": 12.423, "b": 4.826, "c": 11.767, "beta": 114.99}, "sites": [["Sr", "4i", 0.0177, 0, 0.3479], ["Sr", "4i", 0.1743, 0, 0.1053], ["Ag", "4i", 0.3012, 0, 0.6608], ["Bi", "4i", 0.3355, 0, 0.4125], ["Bi", "4i", 0.4609, 0, 0.1193]], "relaxed_in": "r²SCAN+rVV10", "starting_structure": "a calculated one from the Alexandria database"}, "values": {"sites": {"Sr1": {"Vzz_1e21_V_per_m2": 3.06, "asymmetry": 0.65, "isotope": "87Sr", "quadrupole_coupling_size_MHz": 22.5, "highest_NQR_line_MHz": 3.62}, "Sr2": {"Vzz_1e21_V_per_m2": -4.02, "asymmetry": 0.12, "isotope": "87Sr", "quadrupole_coupling_size_MHz": 29.6, "highest_NQR_line_MHz": 4.94}, "Ag": {"Vzz_1e21_V_per_m2": 6.6, "asymmetry": 0.91}, "Bi1": {"Vzz_1e21_V_per_m2": -18.4, "asymmetry": 0.85, "Vzz_axis": "at 64° to its shortest bond (to Ag)", "isotope": "209Bi", "quadrupole_coupling_size_MHz": 188, "highest_NQR_line_MHz": 29.4}, "Bi2": {"Vzz_1e21_V_per_m2": 71.2, "asymmetry": 0.62, "Vzz_axis": "towards a neighbouring Bi", "isotope": "209Bi", "quadrupole_coupling_size_MHz": 726, "highest_NQR_line_MHz": 117}}}, "ground_state": {"method": "r²SCAN+rVV10", "program": "dft", "energy_above_hull_meV_per_atom": 71, "magnetic_order": "none"}, "notes_on_the_results": {"notes": ["By Löwdin's projections, Bi1's p orbital along the axis of Vzz holds 1.32 electrons, and the two across it 1.27 each on average; Bi2's p orbital along the axis of Vzz holds 1.03 electrons, and the two across it 1.37 each on average. These counts move charge from anions to cations, so they compare only between sites with like neighbours, and to about 0.03 electron. In our tests such counts followed large changes of a gradient, but not always those of about 10%.", "At Sr1, Sr2 and Ag, a coarser mesh of k-points may change the gradient by up to a quarter, or by 0.04 × 10²¹ V/m² where it is small.", "Where the asymmetry is near 1, Vzz's sign and axis say little.", "The remaining notes are on the crystal's structure and ground state.", "Spin–orbit coupling takes the ground state's density of states at the Fermi level from 0.14 to 0.20 per eV per atom."]}, "run_times": {"this_property": ["r²SCAN+rVV10 single point with electric field gradients, 2 runs (10 atoms, 800 eV cutoff): 76 s (675 k-points) and 3.5 min (1,512 k-points) on 16 vCPUs (AMD EPYC).", "r²SCAN+rVV10 single point (10 atoms, 288 k-points): 22 s on 16 vCPUs (AMD EPYC).", "Together these used 83 vCPU-minutes."]}}